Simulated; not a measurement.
{"formula": "PdHg", "space_group": "P4/mmm", "property": "orbital make-up of the electronic states", "method": {"name": "r²SCAN, with Löwdin's projections of the states", "program": "our DFT code", "known_error": "In our tests on 61 crystals, our DFT code and VASP agreed within 0.05 eV on a centre and 1 point on a share nine times in ten, but another choice of orbitals often changes a share by 10 to 60% of itself, and typically moves a centre by 0.1 eV, or by 0.3 for an early metal's d and 0.7 for a metal's p."}, "notes": ["Our DFT code projects the states on free atoms' orbitals, made orthogonal by Löwdin's method, and our own script averages over energy, so counts and shares are approximate.", "A shell's centre is the mean energy of the middle 80% of its filled states, over all its element's atoms, and its marks are the means around their 10% and 90% points. Its count includes its share of the bonds, so a formally empty shell has one too.", "Energies are from the Fermi level, and states are counted down to −12 eV, or −17 for Hg 5d. A shell may have gaps between its marks, so its centre is a mean and needn't be a level. Weight in a distant band can pull a mark far out, and the centre too.", "Densities of states are of both spins, and are converged to about 5%, except beside narrow peaks and in dips. Those at the Fermi level are averaged over about 0.1 eV, so beside a steep edge they take in its tail.", "These states are calculated without spin–orbit coupling, which would split Hg 5d."], "caution": "Some of these results are doubtful; see the notes after them.", "values": {"filled_shells": {"Pd 4d": {"electrons_per_atom": 9.6, "centre_eV": -2.62, "lower_mark_eV": -4.7, "upper_mark_eV": -1.6}, "Hg 5d": {"electrons_per_atom": 9.9, "centre_eV": -7.74, "lower_mark_eV": -8.5, "upper_mark_eV": -6.3}}, "states_at_the_fermi_level_per_eV_per_atom": 0.25, "mean_states_per_eV_per_atom_in_ranges_from_the_fermi_level": {"−1.5 to 0 eV": 0.34, "−0.3 to 0 eV": 0.24, "0 to 0.3 eV": 0.3, "0 to 1.5 eV": 0.33}, "shares_at_the_fermi_level_percent": {"Pd 4d": 31, "Hg 5d": 3, "the rest": 66}, "states_at_the_fermi_level_per_eV_per_atom_of_its_element": {"Pd 4d": 0.15, "Hg 5d": 0.015}}, "structure": {"cell": {"a": 3.049, "c": 3.763}, "sites": [["Pd", "1a", 0, 0, 0], ["Hg", "1d", 0.5, 0.5, 0.5]], "relaxed_in": "r²SCAN", "starting_structure": "a measured one from the Crystallography Open Database"}, "ground_state": {"method": "r²SCAN", "program": "our DFT code", "energy_above_hull_meV_per_atom": 0, "magnetic_order": "none"}, "notes_on_the_results": {"notes": ["Within 1.5 eV of the Fermi level the density of states, per eV and atom and averaged over about 0.1 eV, is highest (0.93) at the lower end of that range. Within 1.5 eV of the Fermi level it is lowest (0.24) at −0.20 eV.", "The rest of the states lies in shells that aren't named, such as most elements' outer s, or in no orbital, as between the atoms. At the Fermi level it is so large that the named shells are a poor description. Most metals' empty p shells aren't projected on, so their neighbours' counts and shares take in part of that weight."]}, "run_times": {"this_property": ["Our DFT code, r²SCAN single point with density of states (2 atoms, 1,440 k-points, 7,938-point k-mesh for the density of states): 10 s on 4 vCPUs (AMD EPYC)."]}}